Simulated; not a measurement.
{"formula": "Ba2TiO4", "space_group": "P2_1/c", "property": "relaxed structure and ground state", "method": {"name": "BLYP", "program": "dft", "in_general": "The crystal is relaxed with density functional theory in a plane-wave PAW code, using BLYP, a GGA functional, with spin. DFT starts from a learned potential's guess (PET-MAD or PET-OMat) where that lies near the starting structure, and from the starting structure too where the guess goes far. A few collinear magnetic orders are tried wherever a moment survives, and the relaxation keeps the starting symmetry unless such an order lowers it. All this is at 0 K, for perfectly ordered crystals, without zero-point energy, spin–orbit coupling, a Hubbard U or long-range dispersion forces."}, "structure": {"cell": {"a": 6.312, "b": 7.824, "c": 12.141, "beta": 117.63}, "sites": [["Ba", "4e", 0.0252, -0.0063, 0.2988], ["Ba", "4e", 0.3049, 0.1646, 0.0722], ["Ti", "4e", 0.3458, 0.719, 0.0844], ["O", "4e", 0.1435, 0.6789, 0.6369], ["O", "4e", 0.2734, 0.6789, 0.4334], ["O", "4e", 0.2741, 0.0064, 0.5592], ["O", "4e", 0.3339, 0.2506, 0.8046]], "relaxed_in": "BLYP", "starting_structure": "a measured one from the Crystallography Open Database", "before_relaxation": {"space_group": "P2_1/c", "cell": {"a": 6.096, "b": 7.681, "c": 11.902, "beta": 117.77}, "sites": [["Ba", "4e", 0.0285, 0.0002, 0.3006], ["Ba", "4e", 0.31, 0.1588, 0.0754], ["Ti", "4e", 0.3413, 0.7202, 0.0824], ["O", "4e", 0.1445, 0.6757, 0.6396], ["O", "4e", 0.2505, 0.6801, 0.4267], ["O", "4e", 0.2872, 0.0066, 0.569], ["O", "4e", 0.3333, 0.2366, 0.8143]]}}, "values": {"volume_Å3_per_atom": 18.97, "density_g_per_cm3": 4.83, "formation_energy_eV_per_atom": -3.187, "band_gap_eV": 4.23, "least_direct_gap_eV": 4.3, "magnetic_order": "none"}, "measured": ["Measured at an unlisted temperature: a = 6.096 Å, b = 7.681 Å, c = 11.902 Å and β = 117.77° (Wu and Brown, Acta Crystallographica B 29, 2009, 1973; COD 2107242). The relaxed volume is 7.7% larger. In the measured cell, the relaxed fractional coordinates put every atom within 0.16 Å of its measured place."], "notes_on_the_results": {"notes": ["Relaxed Ba₂TiO₄: space group P2_1/c, 28 atoms in the primitive cell, 18.97 Å³ per atom, 4.83 g/cm³", "Neighbours: Ba1 has 8 O at 2.76 to 3.09 Å. Ba2 has 7 O at 2.58 to 3.41 Å [1 more O at 3.62 Å]. Ti has 4 O (1 at 1.81 and 3 at 1.85 Å) [TiO₄ tetrahedron, angles 105 to 113°]. O1 and O2 have 1 Ti at 1.85 Å and 4 Ba at 2.70 to 3.13 Å. O3 has 1 Ti at 1.81 Å and 3 Ba (1 at 2.58, 1 at 2.80 and 1 at 3.09 Å). O4 has 1 Ti at 1.85 Å and 4 Ba (3 at 2.77 to 2.82 and 1 at 3.41 Å). The shortest Ba–Ti distance is 3.49 Å and Ba–Ba 3.98 Å.", "Formation energy: −3.187 eV per atom, from bcc Ba (space group Im-3m), hcp Ti (space group P6_3/mmc) and O₂ molecules.", "Magnetism: no moments survive from a start with parallel spins.", "Band gap (BLYP): 4.23 eV, indirect, from the zone-boundary point k = (0.5, 0, 0) to Γ. The least direct gap is 4.30 eV, at Γ. Here k is in the reciprocal axes of the conventional cell."]}, "run_times": {"this_calculation": ["BLYP single point (28 atoms, 24 k-points, spin-polarised): 17 s on 4 vCPUs (AMD EPYC).", "BLYP single point (28 atoms, 72 k-points): 7 s on 16 vCPUs (AMD EPYC).", "BLYP relaxation (28 atoms, 24 k-points, 6 steps): 7 s on 16 vCPUs (AMD EPYC).", "BLYP single point with band energies, 2 runs (28 atoms, 24 k-points): 6 s (bands at 20 k-points) and 11 s (bands at 55 k-points) on 16 vCPUs (AMD EPYC).", "Together these used 9.4 vCPU-minutes."]}}